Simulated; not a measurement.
{"formula": "Mg2NCl", "space_group": "R-3m", "property": "electric field gradients and quadrupole couplings", "method": {"name": "r²SCAN", "program": "dft", "known_error": "In our tests on 74 crystals, 83 quadrupole couplings of various elements lay typically 10% from the measured ones, and within 25% four times in five, though small ones can be far off."}, "notes": ["The gradients are for atoms at rest. Vzz is the tensor's principal value of largest size. A coupling is the size of eQVzz/h, for the isotope's tabulated quadrupole moment Q (Stone, IAEA, INDC(NDS)-0833, 2021).", "The remaining notes are on the crystal's structure and ground state.", "The gap in r²SCAN is typically 20 to 30% too narrow, by our tests."], "structure": {"cell": {"a": 3.293, "c": 17.817}, "sites": [["Mg", "6c", 0, 0, 0.2771], ["N", "3a", 0, 0, 0], ["Cl", "3b", 0, 0, 0.5]], "relaxed_in": "r²SCAN", "starting_structure": "a calculated one from the Materials Project"}, "values": {"sites": {"Mg": {"Vzz_1e21_V_per_m2": 2.0, "asymmetry": 0.0, "isotope": "25Mg", "quadrupole_coupling_size_MHz": 9.63, "highest_NQR_line_MHz": 2.89}, "N": {"Vzz_1e21_V_per_m2": 0.96, "asymmetry": 0.0, "isotope": "14N", "quadrupole_coupling_size_MHz": 0.476, "highest_NQR_line_MHz": 0.357}, "Cl": {"Vzz_1e21_V_per_m2": 5.8, "asymmetry": 0.0, "Vzz_axis": "along c", "isotope": "35Cl", "quadrupole_coupling_size_MHz": 11.5, "highest_NQR_line_MHz": 5.73}}}, "ground_state": {"method": "r²SCAN", "program": "dft", "energy_above_hull_meV_per_atom": 5, "magnetic_order": "none"}, "notes_on_the_results": {"notes": ["By Löwdin's projections, Cl's p orbital along the axis of Vzz holds 1.89 electrons, and the two across it 1.94 each on average. These counts move charge from anions to cations, so they compare only between sites with like neighbours, and to about 0.03 electron. In our tests an imbalance of under 0.2 electron followed the gradient poorly."]}, "run_times": {"this_property": ["r²SCAN single point with electric field gradients (4 atoms, 864 k-points): 5 s on 4 vCPUs (Intel Xeon).", "r²SCAN single point (4 atoms, 864 k-points): 7 s on 4 vCPUs (Intel Xeon).", "Together these used 48 vCPU-seconds."]}}